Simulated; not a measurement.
{"step": "Cu(hfac)(cod)* + H* → Cu(cod)* + Hhfac*", "abbreviations": {"cod": "1,5-cyclooctadiene, C8H12", "Hhfac": "hexafluoroacetylacetone (enol), C5H2O2F6", "hfac": "hexafluoroacetylacetonate, C5HO2F6"}, "face": "θ-CuAl₂(101)", "about": "Part of a network of reactions for the thermal atomic layer deposition of CuAl2 on itself. The slab was cut from the crystal at rev-vdW-DF2's lattice (a = 6.044, c = 4.870 Å), and is 6.3 Å thick, with its lowest 42% of atoms held and Al and Cu outermost. In rev-vdW-DF2 its surface energy is 20% above that of the lowest face that was tried, (001), at chemical potentials midway between those of the film's equilibria with its two neighbouring solids. In rev-vdW-DF2's tests of this slab with Cl, CO and an adatom, a finer k-mesh than the energies' moved an energy of adsorption by up to 0.03 eV (2.5%), a wider cell (where the site was the same) by 0.01 eV (1.1%), and more held layers by 0.11 eV (10.4%), where the percentages are of those energies' mean size. By rev-vdW-DF2's static energies this ending would take up more Al even at the film's Al-poor limit, so a lone fragment here binds to a face that would probably be partly covered. The film is taken to be this form of the crystal, though it may grow in another, or be amorphous.", "method": "Plane-wave PAW DFT in our DFT code. rev-vdW-DF2 made the structures and vibrations, from starts that learned potentials proposed, and r²SCAN+rVV10, optB88-vdW and RPBE are single points on those structures. optB88-vdW is close kin to rev-vdW-DF2, so their agreement shows little, and RPBE has no dispersion, so it binds large fragments too weakly. A star marks what is adsorbed. Each fragment is alone in its cell on a clean face, where a film that grows is crowded and rough. Energies are electronic, with no zero-point energy unless they say so. The slab is Al64Cu32, with its lowest 40 atoms held, in a cell of 1.88 nm² by 25 Å, with a dipole correction. Its k-mesh is 2×2 shifted for structures and 2×2 shifted for energies, which are extrapolated from a Gaussian smearing of 0.2 eV. Each energy had a search for lower electronic states. rev-vdW-DF2's also tested for a magnet, and the other methods have spin only where it found one. Wavenumbers are with the slab held still, so by the reduced mass the stretch of a bond to one of its atoms is too low, by up to about half where that atom is much the lighter. Reactants and products are each at their lowest found, and apart, from runs that aren't among those timed here. For a metal complex that any cycle doses, a whole silane, H2, O2, O3 and N2O, that is only among the forms in which it lands from the gas. Atoms count as bonded within 1.22 times the sum of their covalent radii plus 0.1 Å, and hollows of different stacking aren't told apart.", "search": "The learned potential PET-MAD began 32 scans, and refined the lowest, which it also tried at 24 other places. Another learned potential climbed from 32 copies of the lowest tops. DFT tried 3 of the lowest paths, and a lower one may exist. Moves between sites and conformers are taken to be faster than the step. One calculator jumped between all these structures, which is the likely cause of any warning on its trajectory's energy.", "known_errors": ["Against 15 barriers of small molecules on Ru, Rh, Ir and NiAl, derived from measurements (three are those of functionals that match molecular beams, one of them RPBE), the mean absolute error was 0.41 eV (46% of the mean size) in rev-vdW-DF2, 0.50 (55%) in r²SCAN+rVV10, 0.35 (39%) in optB88-vdW and 0.16 (18%) in RPBE. On average rev-vdW-DF2 put the 7 from the gas 0.56 eV (77%) too low, the 5 splittings on the surface 0.29 eV (31%) too low and the 3 recombinations 0.28 eV (22%) too high. In rev-vdW-DF2, 29 differences between them of over 0.2 eV (0.87 on average) were 58% off, and 86% had the right sign. So rev-vdW-DF2 missed our pass mark (0.2 eV and 25%, with differences under 50% off and 85% right in sign). RPBE met it. Trends between faces are barely tested. No measured case had a halogen, a precursor or a large ligand, or was on Mo or a silicide.", "In all 26 whole reactions that were checked against tabulated enthalpies (of metal halides, carbonyls and RuO₄), all four methods put the way from the gaseous precursor to the film too far uphill, by a mean 1.6 to 1.9 eV a molecule (47% to 57% of the mean size). Their spread doesn't show this error, and how it's shared among the steps is unknown.", "A random 162 steps were searched again on PET-MAD alone, about three times as hard and from another seed. In rev-vdW-DF2 its top was over 0.1 eV lower (about 14% of a typical barrier) in 24, and that much higher in 11. Only 10 of the lower ones were converged saddles that lead to the products, and those were at most 0.5 eV lower.", "As a test of the program alone, VASP made r²SCAN+rVV10 single points on the same structures for 1099 steps of smaller fragments without spin. Its barriers differed from our DFT code's by a mean 0.004 eV (0.6% of their mean size), and by at most 0.03."], "outcome": "The top is a saddle that was converged on DFT's forces, with a negative curvature along its mode. DFT relaxations from its two sides gave the structures before and after it. Those could stop at 0.05 eV/Å, so either may be a shelf and no true minimum. It's the highest point of a path of several stages, not all of which DFT followed.", "top_above_the_reactants_eV": {"r²SCAN+rVV10": 2.73, "optB88-vdW": 2.58, "RPBE": 2.64}, "reaction_energy_eV": {"rev-vdW-DF2": 0.21, "r²SCAN+rVV10": 0.16, "optB88-vdW": 0.41, "RPBE": -0.12, "range": "0.53 eV, 236% of their mean size (0.25 eV without RPBE)", "signs": "differ, but only by RPBE's"}, "rates": {"about": "By transition-state theory, at kT/h over the highest in free energy of the top and the two sides, with no tunnelling, diffusion or count of equivalent paths. Where two fragments meet, a constant is per site, and is to be multiplied by both coverages. The adsorbate's atoms vibrate harmonically on a rigid slab, with imaginary modes and those under 50 cm⁻¹ raised to that, which understates the entropy of what is loosely bound.", "°C": [200, 300, 400], "forward": {"rev-vdW-DF2_zero_point_change_to_the_top_eV": -0.14, "rev-vdW-DF2_prefactor_over_the_top_at_300_°C_per_s": "4.3e+12", "log10_rate_constant_per_s": {"rev-vdW-DF2": [-12.2, -7.8, -4.7], "r²SCAN+rVV10": [-15.0, -10.1, -6.7], "optB88-vdW": [-13.4, -8.8, -5.6], "RPBE": [-14.1, -9.4, -6.0], "range": [2.8, 2.3, 2.0], "range_without_RPBE": [2.8, 2.3, 2.0]}}, "backward": {"rev-vdW-DF2_zero_point_change_to_the_top_eV": -0.24, "rev-vdW-DF2_prefactor_over_the_top_at_300_°C_per_s": "4.1e+11", "log10_rate_constant_per_s": {"rev-vdW-DF2": [-9.9, -6.1, -3.5], "r²SCAN+rVV10": [-13.2, -8.9, -5.8], "optB88-vdW": [-8.9, -5.3, -2.8], "RPBE": [-15.2, -10.5, -7.2], "range": [6.3, 5.2, 4.4], "range_without_RPBE": [4.3, 3.6, 3.0]}}}, "in_rev-vdW-DF2": {"apart": {"Cu(hfac)(cod)*": "Cu to 1 Al; O to 2 Al; O to 1 Al", "H*": "H to 1 Al and 1 Cu", "Cu(cod)*": "Cu to 5 Al and 1 Cu", "Hhfac*": "O to 1 Al (×2); C to 1 Cu"}, "along_the_path": {"before": {"eV_against_the_top_on_the_structures_mesh": -1.29, "parting_Cu1–C26_Å": 2.08, "forming_O27–H36_Å": 2.57, "bonded": "Cu to 2 Al and 1 Cu; C to 1 Al; O to 1 Al; O to 1 Al and 1 Cu; H to 2 Al"}, "top": {"eV_against_the_top_on_the_structures_mesh": 0.0, "parting_Cu1–C26_Å": 2.12, "forming_O27–H36_Å": 1.34, "bonded": "Cu to 2 Al and 1 Cu; C to 1 Al; O to 1 Al (×2)"}, "after": {"eV_against_the_top_on_the_structures_mesh": -0.75, "parting_Cu1–C26_Å": 2.04, "forming_O27–H36_Å": 0.99, "bonded": "Cu to 1 Al and 1 Cu; C to 1 Al; O to 1 Al (×2)"}}, "at_the_top": {"bonds_to_the_slab_Å": {"Cu1–Al(s)": [2.61, 2.86], "C4–Al(s)": [2.05], "O22–Al(s)": [1.8], "O27–Al(s)": [1.86]}, "own_bonds_Å": {"Cu1–C2": 2.02, "C2–C4": 1.53, "C4–C6": 1.55, "C6–C9": 1.53, "C9–C12": 1.5, "C12–C14": 1.34, "C14–C16": 1.5, "C2–C19": 1.55, "C16–C19": 1.54, "O22–C23": 1.33, "C23–C24": 1.36, "Cu1–C26": 2.12, "C24–C26": 1.48, "C26–O27": 1.48, "C26–C28": 1.52, "C28–F29": 1.36, "C28–F30": 1.36, "C28–F31": 1.36, "C23–C32": 1.51, "C32–F33": 1.35, "C32–F34": 1.36, "C32–F35": 1.36}, "bader_charge_e": -2.93, "bader_charges_e": {"Cu1": 0.18, "C2": -0.2, "C4": -0.59, "C6": 0.05, "C9": 0.04, "C12": -0.05, "C14": -0.04, "C16": 0.06, "C19": 0.04, "O22": -1.34, "C23": 0.63, "C24": -0.05, "C26": 0.2, "O27": -1.17, "C28": 1.7, "F29": -0.67, "F30": -0.62, "F31": -0.64, "C32": 1.73, "F33": -0.63, "F34": -0.63, "F35": -0.62}, "work_function_eV": {"clean": 4.58, "with_it": 4.71}, "d_band_centre_of_the_bonded_atoms_when_clean_eV": -3.3, "largest_move_of_a_slab_atom_Å": 0.68, "wavenumbers_cm-1": "1432i 31 37 43 52 56 60 70 76 81 97 100 109 111 125 148 157 164 188 206 219 222 231 261 265 291 309 325 342 351 360 393 420 479 482 488 501 516 535 566 584 608 620 625 659 663 667 701 711 737 740 791 795 807 823 852 878 928 940 955 981 987 990 1017 1030 1041 1048 1058 1062 1073 1078 1102 1107 1117 1143 1161 1179 1187 1217 1240 1248 1257 1266 1305 1315 1324 1337 1352 1396 1400 1412 1434 1470 1562 1658 2570 2759 2838 2856 2882 2894 2918 2948 2958 2994 3028 3077 3119", "structure_Å": "Cu1 0.00 0.00 1.64; C2 1.41 -1.44 1.84; H3 1.15 -2.02 0.93; C4 2.92 -1.26 1.71; H5 3.34 -2.31 1.63; C6 3.77 -0.61 2.84; H7 4.76 -0.33 2.42; H8 4.01 -1.34 3.63; C9 3.15 0.64 3.47; H10 3.95 1.21 3.97; H11 2.80 1.32 2.66; C12 2.04 0.46 4.46; H13 1.76 1.40 4.95; C14 1.37 -0.63 4.86; H15 0.59 -0.46 5.61; C16 1.52 -2.05 4.40; H17 1.01 -2.71 5.12; H18 2.57 -2.36 4.41; C19 0.93 -2.34 3.00; H20 -0.17 -2.32 3.07; H21 1.19 -3.39 2.75; O22 0.30 3.43 1.41; C23 0.13 2.98 2.65; C24 -0.67 1.94 3.00; H25 -0.72 1.63 4.04; C26 -1.60 1.33 2.02; O27 -2.19 2.39 1.19; C28 -2.74 0.66 2.78; F29 -3.72 0.17 1.96; F30 -3.36 1.49 3.65; F31 -2.26 -0.39 3.51; C32 0.89 3.82 3.66; F33 0.64 3.45 4.94; F34 2.24 3.75 3.47; F35 0.54 5.12 3.54; H36 -3.12 2.31 0.21; Al(s) 0.99 0.79 -0.64; Cu(s) -1.50 0.34 -0.28; Al(s) -1.22 -2.05 0.07; Al(s) 3.37 -0.24 0.00; Al(s) -0.96 3.29 0.13"}}, "notes": ["Whatever has over nine atoms other than H is in a wider cell than the rest. Each energy is taken against its own cell's clean slab."], "run_times": ["a search for a fragment's poses with the learned potential PET-MAD (131 atoms): 1,926 s on 16 vCPUs (AMD EPYC).", "a search for a step's saddles with the learned potential PET-MAD (132 atoms): 4,528 s on 16 vCPUs (Intel Xeon).", "rev-vdW-DF2 search for a saddle and its ends in our DFT code, with the learned potential PET-MAD choosing the steps (132 atoms): 4,880 s on 16 vCPUs (Intel Xeon).", "rev-vdW-DF2 relaxation of a slab in our DFT code (96 atoms): 142 s on 16 vCPUs (Intel Xeon).", "rev-vdW-DF2 single point on a slab in our DFT code, with a search for lower electronic states, 3 runs (96 to 132 atoms): 40 to 305 s each on 16 vCPUs (Intel Xeon).", "r²SCAN+rVV10 single point on a slab in our DFT code, with a search for lower electronic states, 2 runs (96 to 132 atoms): 136 to 267 s each on 16 vCPUs (Intel Xeon).", "optB88-vdW single point on a slab in our DFT code, with a search for lower electronic states, 2 runs (96 to 132 atoms): 31 to 72 s each on 16 vCPUs (AMD EPYC, Intel Xeon).", "RPBE single point on a slab in our DFT code, with a search for lower electronic states, 2 runs (96 to 132 atoms): 27 to 61 s each on 16 vCPUs (AMD EPYC, Intel Xeon).", "searches for saddles and their ends with a learned potential, and not DFT (132 atoms): 18 s on one shared H100.", "rev-vdW-DF2 force constants of an adsorbate by finite differences in our DFT code, 6 runs (132 atoms): 891 to 3,538 s each on 16 vCPUs (AMD EPYC, Intel Xeon)."]}